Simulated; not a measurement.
{"property": "core-level binding energies and their shifts (XPS)", "surface": "bare anatase TiO₂(101)", "species": "Hacac (acetylacetone (enol)), adsorbed whole. 2 of its O are each bonded to 1 Ti of the surface.", "structure_from": "r²SCAN+rVV10 in our DFT code relaxed it, after a search with a learned potential. It's the lowest structure found in which the adsorbate stays whole, and its reactions, which may lead lower, weren't searched for. In that functional it lies at -1.31 eV from the clean slab and the free adsorbate.", "series": ["Core levels after adsorption of the β-diketones on bare anatase TiO₂(101), changing the end groups", "Core levels after adsorption of Hacac on bare oxides, changing the oxide", "Core levels after adsorption of Hacac on bare TiO₂ and SrTiO₃, changing the form and face"], "slab": "The slab was cut from the bulk crystal, with 4 corrugated layers, of which the lowest is held. Its back is bare and relaxed. Here its cell has 98 O, 48 Ti, 5 C and 8 H in all, on 1.16 nm², which makes 0.86 of the added species per nm².", "definition": "A binding energy is the energy that takes one electron out of that atom's core shell, with the other electrons relaxed and the nuclei held, as in the main line of an X-ray photoelectron spectrum (XPS). It counts from the clean face's vacuum level, with the substrate's own lines held where they are on the clean face, as spectra are aligned in practice. A measured spectrum counts from the sample's Fermi level, and so lies several eV lower, so it's the distances between the lines here, the substrate's included, that compare with one. A shift is this line less the other, so that a positive one is a higher binding energy. Its initial-state part is the change in the depth of the shell's Kohn–Sham level without a hole, and its final-state part is the rest, which is negative where the hole is better screened. Satellites, multiplets and vibrations are left out.", "method": "Plane-wave PAW DFT in VASP 6.6.1, in r²SCAN, HSE06 and PBEsol, all on that one structure, with a cutoff of 450 eV, real-space projectors, Gaussian smearing of 0.05 eV, the Γ point, and the Coulomb kernel cut off across the vacuum. The PAW files are O, Ti_sv, C and H. Each energy is the difference of two self-consistent total energies, with and without the hole (ΔSCF). The hole is spherical and has no spin, and the rest of the core is frozen. The runs have no spin. The electron leaves the slab. Our own classical correction turns the thin slab, with a hole in every cell, into a thick solid with one hole. It treats the hole as a charge in a layered dielectric (after Komsa and Pasquarello, Phys. Rev. Lett. 110, 095505, 2013), whose permittivity is the slab's own answer to a field in r²SCAN. With a hole the bands' fillings are held, with few or no empty bands, so VASP's warnings of too few bands and of their order are expected. The energy is minimised until a step gains under 3 meV, or for at most 16 steps (twice, if those still gain over 30), in PBEsol from the ground state's orbitals, and then in each other functional from the last one's. That aims at the state which grows out of the ground state, though where the hole pulls an empty level down, electrons can drift into it. Charges are Bader's, from critic2, and count the hole's own. They're only a rough guide to a shift, since a hole makes its atom's basin swell, and the border between two atoms of one element moves easily. So a species' gain of Bader electrons overstates what the hole draws from the slab, most of all where its atom is bonded to the surface. A bond here is a distance within about 0.4 Å of the sum of two covalent radii.", "scale": "The calculation gives only differences, so each functional is made to match one measured line of each element, which no shift depends on: O 1s at 539.9 eV in H2O gas (as given by Ozaki et al., 2016); C 1s at 290.84 eV in CH4 gas (as given by Wang and Chong, 2025); Ti 2p3/2 at 453.8 eV from the Fermi level in titanium (as given by the X-Ray Data Booklet), with HSE06 made to match r²SCAN on TiCl4 gas instead. ", "known_errors": "Our lab check was on OH, water and small molecules on oxides, half of them on TiO₂. r²SCAN missed 14 measured shifts between two lines of one element in one sample by 0.30 eV on average, or 11% of their mean size (HSE06 by 0.31 eV and PBEsol by 0.29 eV), and by 1.1 at most, and had the right sign in 14 of the 14 of 0.2 eV or more. It missed 4 distances between lines of unlike elements by 0.34 eV on average, or 0.16% (HSE06 by 0.26 eV and PBEsol by 0.53 eV), and by 0.5 at most. That met our own marks. A transition metal's own line in a compound is less sure: r²SCAN missed 6 measured shifts of Ti, Cr, Fe and Co between gases by 0.45 eV on average, or 18% (HSE06 by 0.30 eV). The scale of Ti is set in a metallic crystal, and carries over to other materials less well. On such scales r²SCAN's binding energies of gases were off from measurements by -0.1 to +0.1 eV for Sn, -1.2 to -0.3 eV for Ti, -1.1 to -0.3 eV for Cr, +0.3 to +0.4 eV for Fe and +0.2 to +0.9 eV for Co (at most 0.3%), and no other element was tested. A distance between such a line and another element's has that error too, and shifts between like compounds should be surer. On the molecules by which we chose the PAW files, r²SCAN's shifts differed on average from those of all-electron PySCF, whose whole core relaxes, by 0.03 eV for O (2%; 8 molecules; 0.05 eV in the final-state part alone), 0.05 eV for C (1%; 10 molecules; 0.03 eV in the final-state part alone) and 0.09 eV for Ti (3%; 3 molecules; 0.10 eV in the final-state part alone). In tests on a few insulators and semiconductors, a line moved by 0.03 eV on average and 0.16 at most with the holes twice as far apart, at the same coverage (21 holes, in PBEsol); by 0.03 eV on average and 0.10 at most with a thicker slab (9 holes, in PBEsol); by 0.01 eV on average and 0.08 at most with a finer k-mesh (15 holes, in PBEsol); by 0.03 eV on average and 0.13 at most with a cutoff of 600 eV and exact projectors (9 holes, in r²SCAN). Between our thin slabs of one compound, the distance of the substrate's own lines from each other varies by up to about 0.4 eV (0.7 in SrTiO₃). No shift of a surface species from a free molecule was checked against measurements, and such a one also has the error of the face's vacuum level. The lines are for this coverage, and include the field of the species in the other cells. In three PBEsol tests outside metals, a quarter of the coverage moved a line by 0.14 to 0.37 eV, or 14 to 27% of the species' change to the vacuum level. A line also depends on its structure: bonds 0.02 Å shorter moved one molecule's Hf 4f by 0.22 eV.", "substrate": {"about": "Its own lines are of a hole on one atom near the clean slab's middle, which is only 6 Å under its outermost atoms, moved by their initial-state shifts to the mean of that element's atoms there.", "binding_energy_eV": {"Ti 2p3/2": {"r²SCAN": 463.4, "HSE06": 463.7, "PBEsol": 462.98}, "O 1s": {"r²SCAN": 535.58, "HSE06": 535.64, "PBEsol": 535.67}}, "electronic_permittivity_in_the_slab's_middle_in_r²SCAN": 5.3, "change_of_the_vacuum_level_from_the_clean_face's_in_r²SCAN_eV": -1.23}, "lines": [{"line": "O 1s", "atom": "O1", "which_is": "O in Hacac, bonded to C, and to Ti of the surface", "atoms_like_it_with_itself": 1, "bond_lengths_ang": {"C": [1.27], "surface Ti": [2.19]}, "hydrogen_bonds": ["accepted from O, 1.60 Å from the H"], "height_over_the_clean_face's_outermost_heavy_atom_ang": 1.3, "binding_energy_eV": {"r²SCAN": 537.7, "HSE06": 537.74, "PBEsol": 537.72}, "shifts": [{"from": "the substrate's own line", "eV": {"r²SCAN": 2.12, "HSE06": 2.09, "PBEsol": 2.05}, "initial-state_part_in_r²SCAN_eV": 0.85, "final-state_part_in_r²SCAN_eV": 1.27}, {"from": "free Hacac's O bonded to C", "eV": {"r²SCAN": 0.49, "HSE06": 0.55, "PBEsol": 0.39}, "initial-state_part_in_r²SCAN_eV": 1.87, "final-state_part_in_r²SCAN_eV": -1.38}], "in_r²SCAN": {"bader_charge_without_and_with_the_hole_e": [-1.23, -0.75], "species'_gain_of_bader_electrons_with_the_hole": 0.13, "correction_for_the_hole's_images_already_included_eV": 3.57}}, {"line": "C 1s", "atom": "C2", "which_is": "C in Hacac, bonded to O and 2 C", "atoms_like_it_with_itself": 2, "bond_lengths_ang": {"O": [1.27], "C": [1.42, 1.49]}, "height_over_the_clean_face's_outermost_heavy_atom_ang": 2.2, "doubt": "Its energy was slow to settle, probably as electrons drifted into a level that the hole pulls down. So every functional's value may include some or all of that transfer, and a measured line may be split, or lie higher. ", "binding_energy_eV": {"r²SCAN": 293.17, "HSE06": 293.48, "PBEsol": 293.03}, "shifts": [{"from": "free Hacac's C bonded to O and 2 C (the mean of 2 such atoms, at 292.87 eV in r²SCAN)", "eV": {"r²SCAN": 0.3, "HSE06": 0.44, "PBEsol": 0.18}, "initial-state_part_in_r²SCAN_eV": 1.63, "final-state_part_in_r²SCAN_eV": -1.33}], "in_r²SCAN": {"bader_charge_without_and_with_the_hole_e": [0.81, -0.31], "species'_gain_of_bader_electrons_with_the_hole": 0.17, "correction_for_the_hole's_images_already_included_eV": 3.63}}, {"line": "O 1s", "atom": "O3", "which_is": "O in Hacac, bonded to H and C, and to Ti of the surface", "atoms_like_it_with_itself": 1, "bond_lengths_ang": {"H": [1.01], "C": [1.32], "surface Ti": [2.64]}, "hydrogen_bonds": ["donated to O, 1.60 Å from the H"], "height_over_the_clean_face's_outermost_heavy_atom_ang": 1.5, "binding_energy_eV": {"r²SCAN": 539.29, "HSE06": 539.33, "PBEsol": 539.2}, "shifts": [{"from": "the substrate's own line", "eV": {"r²SCAN": 3.71, "HSE06": 3.68, "PBEsol": 3.53}, "initial-state_part_in_r²SCAN_eV": 1.95, "final-state_part_in_r²SCAN_eV": 1.76}, {"from": "free Hacac's O bonded to H and C", "eV": {"r²SCAN": 0.6, "HSE06": 0.66, "PBEsol": 0.48}, "initial-state_part_in_r²SCAN_eV": 1.9, "final-state_part_in_r²SCAN_eV": -1.3}], "in_r²SCAN": {"bader_charge_without_and_with_the_hole_e": [-1.24, -0.77], "species'_gain_of_bader_electrons_with_the_hole": 0.11, "correction_for_the_hole's_images_already_included_eV": 3.59}}, {"line": "C 1s", "atom": "C4", "which_is": "C in Hacac, bonded to 3 H and C", "atoms_like_it_with_itself": 2, "bond_lengths_ang": {"H": [1.09, 1.09, 1.1], "C": [1.49]}, "height_over_the_clean_face's_outermost_heavy_atom_ang": 2.7, "binding_energy_eV": {"r²SCAN": 290.8, "HSE06": 290.91, "PBEsol": 290.73}, "shifts": [{"from": "free Hacac's C bonded to 3 H and C (the one at 290.88 eV in r²SCAN, 1.50 Å from its heavy neighbour)", "eV": {"r²SCAN": -0.08, "HSE06": -0.03, "PBEsol": -0.16}, "initial-state_part_in_r²SCAN_eV": 1.05, "final-state_part_in_r²SCAN_eV": -1.13}], "in_r²SCAN": {"bader_charge_without_and_with_the_hole_e": [-0.01, -1.16], "species'_gain_of_bader_electrons_with_the_hole": 0.09, "range_of_the_like_atoms'_initial-state_shifts_from_this_one_eV": [0.0, 0.26], "correction_for_the_hole's_images_already_included_eV": 3.74}}, {"line": "C 1s", "atom": "C5", "which_is": "C in Hacac, bonded to H and 2 C", "atoms_like_it_with_itself": 1, "bond_lengths_ang": {"H": [1.08], "C": [1.38, 1.42]}, "height_over_the_clean_face's_outermost_heavy_atom_ang": 2.8, "binding_energy_eV": {"r²SCAN": 290.44, "HSE06": 290.52, "PBEsol": 290.45}, "shifts": [{"from": "free Hacac's C bonded to H and 2 C", "eV": {"r²SCAN": 0.3, "HSE06": 0.36, "PBEsol": 0.21}, "initial-state_part_in_r²SCAN_eV": 1.45, "final-state_part_in_r²SCAN_eV": -1.15}], "in_r²SCAN": {"bader_charge_without_and_with_the_hole_e": [0.03, -1.25], "species'_gain_of_bader_electrons_with_the_hole": 0.11, "correction_for_the_hole's_images_already_included_eV": 3.72}}, {"line": "Ti 2p3/2", "atom": "Ti6", "which_is": "surface Ti bonded to 5 O, and to O of the species", "atoms_like_it_with_itself": 2, "bond_lengths_ang": {"O": [1.79, 1.83, 1.94, 1.97, 2.04], "species O": [2.64]}, "height_over_the_clean_face's_outermost_heavy_atom_ang": -0.9, "doubt": "Its energy was slow to settle, probably as electrons drifted into a level that the hole pulls down. So every functional's value may include some or all of that transfer, and a measured line may be split, or lie higher. ", "binding_energy_eV": {"r²SCAN": 463.27, "HSE06": 463.52, "PBEsol": 462.86}, "shifts": [{"from": "the substrate's own line", "eV": {"r²SCAN": -0.13, "HSE06": -0.17, "PBEsol": -0.13}, "initial-state_part_in_r²SCAN_eV": -0.36, "final-state_part_in_r²SCAN_eV": 0.23}], "in_r²SCAN": {"bader_charge_without_and_with_the_hole_e": [2.27, 2.07], "range_of_the_like_atoms'_initial-state_shifts_from_this_one_eV": [0.0, 0.25], "correction_for_the_hole's_images_already_included_eV": 3.12}}], "agreement_of_the_functionals": {"shifts_whose_sign_they_agree_on": 7, "shifts_whose_sign_they_disagree_on": 0, "other_shifts_within_0.1_eV_of_zero_in_one_or_more": 1, "their_mean_span": "0.15 eV, or 15% of the shifts' mean size"}, "clean_face's_top_atoms'_binding_energies_in_r²SCAN_eV": ["O bonded to 2 Ti, 0.0 Å deep: 535.58", "Ti bonded to 5 O, 0.9 Å deep: 463.26", "O bonded to 3 Ti, 0.6 Å deep: 535.92", "Ti bonded to 6 O, 1.4 Å deep: 463.46", "O bonded to 3 Ti, 1.4 Å deep: 535.66", "O bonded to 3 Ti, 2.4 Å deep: 536.18"], "structure": {"about": "In Å, with z along the outward normal. The atoms with lines are numbered, and the rest of the species and the slab's nearest atoms follow.", "cell_ang": [[11.325, 0.0, 0.0], [0.0, 10.247, 0.0], [0.0, 0.0, 27.0]], "atoms": ["O1 0.00 0.00 0.00", "C2 -0.10 -0.85 0.93", "O3 2.51 -0.11 0.20", "C4 -1.45 -1.28 1.37", "C5 1.07 -1.41 1.52", "Ti6 3.36 0.72 -2.15", "C 2.33 -1.08 1.09", "C 3.58 -1.75 1.52", "H -1.87 -1.92 0.59", "H -2.10 -0.40 1.45", "H -1.43 -1.82 2.32", "H 0.96 -2.17 2.28", "H 4.30 -1.01 1.87", "H 3.39 -2.49 2.29", "H 4.03 -2.23 0.64", "H 1.59 0.19 -0.05", "O 3.45 1.68 -3.65", "O 3.31 2.33 -1.28", "O 1.47 0.29 -2.20", "O 5.25 0.20 -1.90", "O 3.36 -1.24 -2.71", "O -2.33 -2.79 -1.31", "Ti -0.45 0.73 -2.02", "O 5.23 -2.80 -1.29", "O -0.41 2.39 -1.25", "Ti 3.33 3.50 -2.70", "O -0.44 -1.22 -2.71", "O -2.34 0.21 -1.91", "Ti 5.23 -1.63 -2.71", "Ti 1.45 -1.59 -2.80", "O 1.46 -2.76 -1.34", "Ti -2.31 -1.61 -2.74"]}, "run_times": ["the ground state of a slab in VASP, in PBEsol and then r²SCAN and then HSE06, with its answer to a field (159 atoms): 6,649 s on 16 vCPUs (AMD EPYC).", "a core hole of a slab in VASP, in PBEsol and then r²SCAN and then HSE06, 6 runs (159 atoms): 2,793 to 4,195 s each on 16 vCPUs (AMD EPYC)."]}